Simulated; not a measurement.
{"formula": "Sr2Zn4GaAl3", "space_group": "P-4m2", "property": "relaxed structure and formation energy", "method": {"name": "r²SCAN", "program": "dft", "known_error": "On alloys and other crystals with few anions or none in our tests, it missed measured formation enthalpies by 0.05 eV per atom and volumes by 1.5% on average. Its competing phases and elements may have used any of our builds. Put on one zero, their energies agreed within 0.13 meV per atom in nine of ten, but about one magnetic run in fifty ended in another state."}, "notes": ["A learned potential took the relaxation's first steps, and DFT finished it. No distortion of lower symmetry was looked for, except any that an order of spins or orbitals brings, so the crystal may be unstable against one.", "The hull is built from a list of measured and predicted phases of these elements, in the same method. Most of those were relaxed by a learned potential and then loosely by DFT, which in a few left the potential's cell as it was.", "The states at the Fermi level are averaged over about 0.1 eV.", "A label such as Zn1 counts that element's sites, in the structure's order.", "Our list of phases has no other structure of this formula, so none was compared."], "values": {"formation_energy_eV_per_atom": -0.304, "energy_above_hull_meV_per_atom": 52, "cohesive_energy_eV_per_atom": 2.61, "band_gap_eV": 0.0, "states_at_fermi_level_per_eV_per_atom": 0.37, "unenhanced_sommerfeld_coefficient_mJ_per_K2_per_mol_of_atoms": 0.87, "density_g_per_cm3": 4.75, "volume_Å3_per_atom": 20.55, "magnetic_order": "none", "dimensions_of_bonding": 3, "is_polar": false, "nearest_neighbours_Å": {"Zn–Al": 2.59, "Zn–Ga": 2.63, "Sr–Zn": 3.31}, "neighbours": {"Sr": "8 Zn (4 at 3.31 and 4 at 3.49 Å), 6 Al (4 at 3.33 and 2 at 3.50 Å) and 2 Ga at 3.50 Å", "Zn1 and Zn2": "4 Al at 2.59 Å, 4 Zn at 3.06 Å and 4 Sr at 3.49 Å [distorted cuboctahedron]", "Zn3": "3 Al (1 at 2.59 and 2 at 2.63 Å), 2 Ga at 2.63 Å and 4 Sr at 3.31 Å", "Ga": "4 Zn at 2.63 Å, 4 Al at 3.06 Å and 4 Sr at 3.50 Å [distorted cuboctahedron]", "Al1": "4 Zn at 2.63 Å, 4 Ga at 3.06 Å and 4 Sr at 3.50 Å [distorted cuboctahedron]", "Al2": "5 Zn at 2.59 Å and 4 Sr at 3.33 Å"}, "lowest_mixture_of_other_formulas": [{"formula": "SrZn2Al2", "space_group": "I4/mmm", "share_of_atoms": 0.657, "formation_energy_eV_per_atom": -0.329, "structure_is_by_analogy": true}, {"formula": "Sr4Zn51", "space_group": "R-3", "share_of_atoms": 0.128, "formation_energy_eV_per_atom": -0.219, "structure_is_from": "the Materials Project"}, {"formula": "SrGa2", "space_group": "P6/mmm", "share_of_atoms": 0.122, "formation_energy_eV_per_atom": -0.602, "structure_is_from": "the Materials Project"}, {"formula": "SrZnGaAl2", "space_group": "I4mm", "share_of_atoms": 0.093, "formation_energy_eV_per_atom": -0.411, "structure_is_from": "OQMD"}], "energy_above_that_mixture_meV_per_atom": 52}, "structure": {"cell": {"a": 4.324, "c": 10.996}, "sites": [["Sr", "2g", 0, 0.5, 0.2495], ["Zn", "1a", 0, 0, 0], ["Zn", "1b", 0.5, 0.5, 0], ["Zn", "2g", 0, 0.5, 0.6355], ["Ga", "1c", 0.5, 0.5, 0.5], ["Al", "1d", 0, 0, 0.5], ["Al", "2g", 0, 0.5, 0.8707]], "relaxed_in": "r²SCAN", "before_relaxation": {"source": "a calculated one from the Alexandria database", "space_group": "P-4m2", "cell": {"a": 4.379, "c": 11.02}, "sites": [["Sr", "2g", 0, 0.5, 0.2485], ["Zn", "1a", 0, 0, 0], ["Zn", "1b", 0.5, 0.5, 0], ["Zn", "2g", 0, 0.5, 0.6359], ["Ga", "1c", 0.5, 0.5, 0.5], ["Al", "1d", 0, 0, 0.5], ["Al", "2g", 0, 0.5, 0.8715]]}}, "notes_on_the_results": {"notes": ["The formation energy is relative to fcc Sr (ferromagnetic in r²SCAN, unlike the real metal; the moments lower that metal by about 8 meV per Sr atom), hcp Zn, α-Ga and fcc Al.", "No lower state came from starting with parallel spins."]}, "run_times": {"relaxation_and_ground_state": ["The learned potential PET-MAD, first guess at the structure, which DFT may not use (10 atoms): 12 s on 4 vCPUs (AMD EPYC).", "r²SCAN single point, 5 runs (10 atoms): from 7 s (144 k-points, light settings) to 23 s (432 k-points) on 4 vCPUs (AMD EPYC), summing to 77 s.", "r²SCAN relaxation, 2 runs (10 atoms): 9 s (196 k-points, 5 steps) and 12 s (432 k-points, 4 steps) on 16 vCPUs (AMD EPYC).", "r²SCAN single point with band energies (10 atoms, 256 k-points, bands at 121 k-points): 12 s on 16 vCPUs (AMD EPYC).", "Together these used 15 vCPU-minutes."]}}